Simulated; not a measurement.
{"formula": "Rb2TeI6", "space_group": "Fm-3m", "property": "the gap and the moments in a hybrid functional", "method": {"name": "a hybrid functional, starting from the crystal as relaxed in r²SCAN+rVV10", "program": "dft", "settings": {"hybrid": "r2SCAN0"}, "run_in": "r²SCAN0", "as_run": ["The DFT code calculated the crystal as relaxed in r²SCAN+rVV10, with no atom moved, in r²SCAN0, which has 25% exact exchange at every range, with the rest of exchange and correlation from r²SCAN."], "in_general": "Bands and any moments are made self-consistent in the hybrid from the ground state's magnetic order, with atoms held and without spin–orbit coupling. The less a crystal screens, the more exact exchange it needs. In our tests against 125 nonmagnetic solids' measured gaps, HSE06 was mostly nearer where PBE0 gave under 5 eV, which averaged 0.5 too wide. PBE0 was nearer above. Beyond 6.5 eV both fell short. The DFT code gives the levels and the moments, and our own scripts find the band edges among them.", "caveats": ["Spin–orbit coupling, which is left out, may narrow this gap. In our tests on 207 iodides, pooled over methods from PBE and r²SCAN to hybrids and G₀W₀, it took 0.2 eV off the gap in the median, and up to 0.5."]}, "notes": ["The DFT code calculated the crystal as relaxed in r²SCAN+rVV10, with no atom moved, in r²SCAN0, which has 25% exact exchange at every range, with the rest of exchange and correlation from r²SCAN."], "values": {"band_gap_by_r²SCAN0_in_eV": 2.37}, "structure": {"cell": {"a": 11.579}, "sites": [["Rb", "8c", 0.25, 0.25, 0.25], ["Te", "4a", 0, 0, 0], ["I", "24e", 0.2535, 0, 0]], "relaxed_in": "r²SCAN+rVV10", "starting_structure": "a calculated one from the Materials Cloud three-dimensional crystals database, as copied in the data set Massive Atomic Diversity"}, "notes_on_the_results": {"notes": ["Band gap (r²SCAN0): 2.37 eV, indirect, from X to L. The least direct gap is 2.79 eV, at L. Spin–orbit coupling, which is left out, may narrow this gap. In our tests on 207 iodides, pooled over methods from PBE and r²SCAN to hybrids and G₀W₀, it took 0.2 eV off the gap in the median, and up to 0.5. r²SCAN+rVV10's own gap is 1.39 eV, from Γ to L, and its least direct gap is 1.77 eV."]}, "run_times": {"this_calculation": ["r²SCAN0 single point (9 atoms, 4×4×4 k-mesh): 69 s on 16 vCPUs (Intel Xeon)."]}}